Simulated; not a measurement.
{"formula": "La5O4(TeO3)2Cl3", "space_group": "C2/m", "property": "relaxed structure and formation energy", "method": {"name": "r²SCAN", "program": "dft", "known_error": "On oxides and halides in our tests, it missed measured formation enthalpies by 0.07 eV per atom and volumes by 1% on average. Its competing phases and elements may have used any of our builds. Put on one zero, their energies agreed within 0.13 meV per atom in nine of ten, but about one magnetic run in fifty ended in another state."}, "notes": ["A learned potential took the relaxation's first steps, and DFT finished it. No distortion of lower symmetry was looked for, except any that an order of spins or orbitals brings, so the crystal may be unstable against one.", "The values with spin–orbit coupling rest on a further run, with no atom moved. All the others leave it out.", "The hull is built from a list of measured and predicted phases of these elements, in the same method. Most of those were relaxed by a learned potential and then loosely by DFT, which in a few left the potential's cell as it was.", "A label such as La1 counts that element's sites, in the structure's order.", "The formation energy is relative to double hcp La, trigonal Te, Cl₂ molecules and O₂ molecules.", "Our list of phases has no other structure of this formula, so none was compared.", "The gap in r²SCAN is typically 20 to 30% too narrow, by our tests."], "structure": {"cell": {"a": 13.062, "b": 5.733, "c": 10.288, "beta": 91.55}, "sites": [["La", "2a", 0, 0, 0], ["La", "4i", 0.2925, 0, 0.1074], ["La", "4i", 0.3927, 0, 0.7646], ["Te", "4i", 0.0804, 0, 0.675], ["Cl", "2d", 0, 0.5, 0.5], ["Cl", "4i", 0.1647, 0, 0.3539], ["O", "4i", 0.2167, 0, 0.727], ["O", "8j", 0.0468, 0.2401, 0.7933], ["O", "8j", 0.147, 0.254, 0.058]], "relaxed_in": "r²SCAN", "before_relaxation": {"source": "a guess, made by putting other elements into another crystal's structure, and relaxing or resizing it with learned potentials", "space_group": "C2/m", "cell": {"a": 12.982, "b": 5.744, "c": 10.356, "beta": 90.26}, "sites": [["La", "2a", 0, 0, 0], ["La", "4i", 0.2905, 0, 0.1074], ["La", "4i", 0.3985, 0, 0.7676], ["Te", "4i", 0.0864, 0, 0.675], ["Cl", "2d", 0, 0.5, 0.5], ["Cl", "4i", 0.1555, 0, 0.3511], ["O", "4i", 0.2238, 0, 0.7253], ["O", "8j", 0.0519, 0.2396, 0.7948], ["O", "8j", 0.1461, 0.2547, 0.057]]}}, "values": {"formation_energy_eV_per_atom": -2.911, "energy_above_hull_meV_per_atom": 0, "cohesive_energy_eV_per_atom": 5.74, "band_gap_eV": 3.95, "gap_is_direct": false, "least_direct_gap_eV": 4.04, "density_g_per_cm3": 5.24, "volume_Å3_per_atom": 19.25, "magnetic_order": "none", "formation_energy_with_spin_orbit_eV_per_atom": -2.906, "band_gap_with_spin_orbit_eV": 3.92, "least_direct_gap_with_spin_orbit_eV": 4.0, "dimensions_of_bonding": 3, "is_polar": false, "nearest_neighbours_Å": {"Te–O": 1.85, "La–O": 2.32, "La–Cl": 3.07}, "neighbours": {"La1": "8 O (4 at 2.47 and 4 at 2.62 Å) [LaO₈ cube]", "La2": "8 O (4 at 2.36 to 2.44, 2 at 2.75 and 2 at 3.34 Å) and 1 Cl at 3.07 Å", "La3": "5 O (1 at 2.32, 2 at 2.38 and 2 at 2.52 Å) and 3 Cl (1 at 3.10 and 2 at 3.20 Å)", "Te": "3 O (1 at 1.85 and 2 at 1.90 Å) [TeO₃ trigonal pyramid]", "Cl1": "2 La at 3.10 Å (180° apart)", "Cl2": "3 La (1 at 3.07 and 2 at 3.20 Å)", "O1": "1 Te at 1.85 Å and 3 La (1 at 2.32 and 2 at 3.34 Å)", "O2": "1 Te at 1.90 Å and 3 La (1 at 2.52, 1 at 2.62 and 1 at 2.75 Å)", "O3": "4 La at 2.36 to 2.47 Å"}, "shortest_distances_of_other_pairs_Å": {"La–La": 3.77}, "lowest_mixture_of_other_formulas": [{"formula": "LaOCl", "space_group": "P4/nmm", "share_of_atoms": 0.441, "formation_energy_eV_per_atom": -3.51, "structure_is_from": "the Materials Project"}, {"formula": "La2TeO6", "space_group": "P2_12_12_1", "share_of_atoms": 0.318, "formation_energy_eV_per_atom": -2.741, "structure_is_from": "the Materials Project"}, {"formula": "La11(Te2O6)2(TeO3)12Cl", "space_group": "P1", "share_of_atoms": 0.224, "formation_energy_eV_per_atom": -2.174, "structure_is_by_analogy": true}, {"formula": "Te", "share_of_atoms": 0.018}], "energy_above_that_mixture_meV_per_atom": -5}, "notes_on_the_results": {"notes": ["Through its 8 O, La1 shares edges with 10 La and 2 Te. Through its 1 Cl and 8 O, La2 shares faces with 2 La, edges with 7 La and 2 Te, and corners with 2 La. Through its 3 Cl and 5 O, La3 shares faces with 2 La, edges with 4 La, and corners with 3 La and 3 Te. Through its 3 O, Te shares edges with 3 La, and corners with 3 La.", "No moments survive from a start with parallel spins.", "The band gap is indirect, from the zone-boundary point k = (1, 0, −0.5) to a point near k = (0, 0.51, 0.5). The least direct gap lies at the zone-boundary point k = (0.5, 0.5, −0.5). Here k is in the reciprocal axes of the conventional cell."]}, "run_times": {"relaxation_and_ground_state": ["The learned potential PET-MAD, first guess at the structure, which DFT may not use (20 atoms): 14 s on 4 vCPUs (AMD EPYC).", "r²SCAN single point, 2 runs (20 atoms): 22 s (16 k-points) and 57 s (30 k-points, spin-polarised) on 4 vCPUs (Intel Xeon).", "r²SCAN single point (20 atoms, 108 k-points): 14 s on 16 vCPUs (Intel Xeon).", "r²SCAN relaxation (20 atoms, 30 k-points, 8 steps): 8 s on 16 vCPUs (AMD EPYC).", "r²SCAN single point with band energies, 2 runs (20 atoms, 30 k-points): 20 s (bands at 44 k-points) and 28 s (bands at 25 k-points) on 16 vCPUs (Intel Xeon).", "r²SCAN+SOC single point with band energies (20 atoms, 16 k-points, bands at 10 k-points): 11 s on 16 vCPUs (AMD EPYC).", "Together these used 28 vCPU-minutes."]}}